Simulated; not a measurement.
{"formula": "Ta3Ge2", "space_group": "P4/mbm", "property": "relaxed structure and formation energy", "method": {"name": "r²SCAN", "program": "dft", "known_error": "On alloys and other crystals with few anions or none in our tests, it missed measured formation enthalpies by 0.05 eV per atom and volumes by 1.5% on average. Its competing phases and elements may have used one too. Put on one zero, their energies agreed within 0.13 meV per atom in nine of ten, but about one magnetic run in fifty ended in another state."}, "notes": ["A learned potential took the relaxation's first steps, and DFT finished it. No distortion of lower symmetry was looked for, except any that an order of spins or orbitals brings, so the crystal may be unstable against one.", "The values with spin–orbit coupling rest on a further run, with no atom moved. All the others leave it out.", "The hull is built from a list of measured and predicted phases of these elements, in the same method. Most of those were relaxed by a learned potential and then loosely by DFT, which in a few left the potential's cell as it was.", "In our tests the cohesive energies of 22 transition metals missed by 0.4 eV per atom on average, and a compound carries its elements' errors in proportion.", "The states at the Fermi level are averaged over about 0.1 eV.", "A label such as Ta1 counts that element's sites, in the structure's order.", "The formation energy is relative to bcc Ta and diamond Ge.", "Our list of phases has no other structure of this formula, so none was compared."], "values": {"formation_energy_eV_per_atom": -0.325, "energy_above_hull_meV_per_atom": 77, "cohesive_energy_eV_per_atom": 6.65, "band_gap_eV": 0.0, "states_at_fermi_level_per_eV_per_atom": 0.53, "unenhanced_sommerfeld_coefficient_mJ_per_K2_per_mol_of_atoms": 1.25, "density_g_per_cm3": 13.87, "volume_Å3_per_atom": 16.47, "magnetic_order": "none", "formation_energy_with_spin_orbit_eV_per_atom": -0.332, "band_gap_with_spin_orbit_eV": 0.0, "states_at_fermi_level_with_spin_orbit_per_eV_per_atom": 0.54, "dimensions_of_bonding": 3, "is_polar": false, "nearest_neighbours_Å": {"Ge–Ge": 2.59, "Ta–Ge": 2.62}, "neighbours": {"Ta1": "4 Ge at 2.65 Å and 10 Ta (8 at 3.10 and 2 at 3.55 Å)", "Ta2": "6 Ge (2 at 2.62 and 4 at 2.72 Å) and 5 Ta (4 at 3.10 and 1 at 3.21 Å)", "Ge": "1 Ge at 2.59 Å and 8 Ta (2 at 2.62, 2 at 2.65 and 4 at 2.72 Å)"}, "lowest_mixture_of_other_formulas": [{"formula": "Ta5Ge3", "space_group": "I4/mcm", "share_of_atoms": 0.96, "formation_energy_eV_per_atom": -0.418, "structure_is_from": "our own calculations"}, {"formula": "Ge", "share_of_atoms": 0.04}], "energy_above_that_mixture_meV_per_atom": 77}, "structure": {"cell": {"a": 6.814, "c": 3.548}, "sites": [["Ta", "2a", 0, 0, 0], ["Ta", "4h", 0.1663, 0.6663, 0.5], ["Ge", "4g", 0.3658, 0.8658, 0]], "relaxed_in": "r²SCAN", "before_relaxation": {"source": "a calculated one from the Open Quantum Materials Database", "space_group": "P4/mbm", "cell": {"a": 6.864, "c": 3.563}, "sites": [["Ta", "2a", 0, 0, 0], ["Ta", "4h", 0.1657, 0.6657, 0.5], ["Ge", "4g", 0.3652, 0.8652, 0]]}}, "notes_on_the_results": {"notes": ["No lower state came from starting with parallel or opposed spins."]}, "run_times": {"relaxation_and_ground_state": ["The learned potential PET-MAD, first guess at the structure, which DFT may not use (10 atoms): 11 s on 4 vCPUs (Intel Xeon).", "r²SCAN single point, 11 runs: from 4 s (10 atoms, 192 k-points, light settings) to 31 s (10 atoms, 192 k-points, spin-polarised, light settings) on 4 vCPUs, summing to 2.9 min.", "r²SCAN relaxation, 2 runs (10 atoms, 5 steps): 9 s (224 k-points) and 22 s (500 k-points) on 4 vCPUs.", "r²SCAN single point with band energies (10 atoms, 252 k-points, bands at 148 k-points): 48 s on 4 vCPUs (Intel Xeon Platinum 8259CL).", "r²SCAN single point with density of states (10 atoms, 108 k-points, 864-point k-mesh for the density of states): 10 s on 4 vCPUs (AMD EPYC 9R45).", "r²SCAN+SOC single point with density of states (10 atoms, 108 k-points, 864-point k-mesh for the density of states): 19 s on 16 vCPUs (AMD EPYC).", "Together these used 23 vCPU-minutes."]}}